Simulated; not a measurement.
{"formula": "Sc2CoCu", "space_group": "P4/mmm", "property": "orbital make-up of the electronic states", "method": {"name": "r²SCAN, with Löwdin's projections of the states", "program": "our DFT code", "known_error": "In our tests on 61 crystals, our DFT code and VASP agreed within 0.05 eV on a centre and 1 point on a share nine times in ten, but another choice of orbitals often changes a share by 10 to 60% of itself, and typically moves a centre by 0.1 eV, or by 0.3 for an early metal's d and 0.7 for a metal's p."}, "notes": ["Our DFT code projects the states on free atoms' orbitals, made orthogonal by Löwdin's method, and our own script averages over energy, so counts and shares are approximate.", "A shell's centre is the mean energy of the middle 80% of its filled states, over all its element's atoms, and its marks are the means around their 10% and 90% points. Its count includes its share of the bonds, so a formally empty shell has one too.", "Energies are from the Fermi level, and states are counted down to −12 eV, or −17 for Sc 3d. A shell may have gaps between its marks, so its centre is a mean and needn't be a level. Weight in a distant band can pull a mark far out, and the centre too.", "Densities of states are of both spins, and are converged to about 5%, except beside narrow peaks and in dips. Those at the Fermi level are averaged over about 0.1 eV, so beside a steep edge they take in its tail.", "The rest of the states lies in shells that aren't named, such as most elements' outer s, or in no orbital, as between the atoms. Most metals' empty p shells aren't projected on, so their neighbours' counts and shares take in part of that weight.", "The d shell of Sc is wide enough to take in part of the neighbours' states, so its weight in the filled states and at the Fermi level can be too high.", "The remaining notes are on the crystal's structure and ground state.", "r²SCAN can give a metal moments that are too large, or that the real one lacks, and can choose the wrong order."], "caution": "The crystal's structure or ground state is in some doubt; see the notes after the results.", "structure": {"cell": {"a": 3.178, "c": 6.455}, "sites": [["Sc", "2g", 0, 0, 0.2381], ["Co", "1c", 0.5, 0.5, 0], ["Cu", "1d", 0.5, 0.5, 0.5]], "relaxed_in": "r²SCAN", "starting_structure": "a calculated one from the Alexandria database"}, "values": {"filled_shells": {"Sc 3d": {"electrons_per_atom": 2.0, "centre_eV": -1.86, "lower_mark_eV": -3.8, "upper_mark_eV": -0.4}, "Co 3d": {"electrons_per_atom": 7.9, "centre_eV": -1.94, "lower_mark_eV": -3.1, "upper_mark_eV": -1.0}, "Cu 3d": {"electrons_per_atom": 9.7, "centre_eV": -3.34, "lower_mark_eV": -3.8, "upper_mark_eV": -2.7}}, "states_at_the_fermi_level_per_eV_per_atom": 0.52, "mean_states_per_eV_per_atom_in_ranges_from_the_fermi_level": {"−1.5 to 0 eV": 0.87, "−0.3 to 0 eV": 0.55, "0 to 0.3 eV": 0.57, "0 to 1.5 eV": 0.71}, "shares_at_the_fermi_level_percent": {"Sc 3d": 50, "Co 3d": 11, "Cu 3d": 4, "the rest": 35}, "states_at_the_fermi_level_per_eV_per_atom_of_its_element": {"Sc 3d": 0.52, "Co 3d": 0.23, "Cu 3d": 0.089}}, "ground_state": {"method": "r²SCAN", "program": "our DFT code", "energy_above_hull_meV_per_atom": 0, "magnetic_order": "antiferromagnetic"}, "notes_on_the_results": {"notes": ["Within 1.5 eV of the Fermi level the density of states, per eV and atom and averaged over about 0.1 eV, is highest (1.54) at −1.10 eV. Within 1.5 eV of the Fermi level it is lowest (0.50) at −0.05 eV.", "The remaining notes are on the crystal's structure and ground state.", "Learned potentials relaxed some other structures of this formula and put them higher, and DFT didn't calculate them, so one may still be lower."]}, "run_times": {"this_property": ["Our DFT code, r²SCAN single point with density of states (8 atoms, 363 k-points, 2,205-point k-mesh for the density of states, spin-polarised): 21 s on 16 vCPUs (AMD EPYC)."]}}